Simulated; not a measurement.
{"formula": "BiPtTe", "space_group": "P3m1", "property": "optical response and colour of a metal", "method": {"name": "r²SCAN+rVV10", "program": "dft", "known_error": "In our tests on 21 metals, its reflectance near 633 nm missed the measured one by 4 percentage points in the median, but by 19 to 28 in copper, TiN and AuAl₂, and in an earlier test by 38 in VN."}, "notes": ["The spectrum is that of independent particles, without local fields or spin–orbit coupling. The free electrons' damping isn't calculated, but taken as 0.1 eV. The transitions between bands are smeared by 0.1 eV, and their lifetimes, which would smooth peaks and dips, are left out.", "A reflectance is a flat surface's at normal incidence, and the colour is that of its mirror reflection in daylight. They and ε are means over polarisations. The film is free-standing and has that mean ε, and the sunlight is AM1.5G. The sphere is far smaller than the wavelength, and a value for a range is a mean over photon energy. The dip is the lowest clear local minimum from 390 to 750 nm, and its place is only rough.", "The lowest plasmon is taken as the first energy at which ε₁ rises through zero with an ε₂ under 2, or under 5 if that zero is sharp. The strongest peak of energy loss can lie far higher. Over 8 eV ε₁ often grazes zero, so the plasmon can be many eV wide, and another zero could have counted. Its energy hasn't been tested against measurement."], "values": {"unscreened_plasma_energy_of_free_electrons_eV": 5.89, "least_unscreened_plasma_energy_over_polarisations_eV": 4.69, "polarisation_of_plasmon_and_onset": "across c", "lowest_plasmon_eV": 17.79, "interband_onset_eV": null, "reflectance_percent": {"450 nm": 65, "550 nm": 62, "633 nm": 56, "650 nm": 56}, "permittivity_at_633_nm": {"ε1": 1.4, "ε2": 24}, "dip_in_reflectance": {"wavelength_nm": 660, "reflectance_percent": 56}, "interband_ε2": {"0.5 eV": 37, "0.75 eV": 25, "1 eV": 24, "1.25 eV": 21, "1.5 eV": 25, "2 eV": 24, "3 eV": 12, "5 eV": 6.9}, "colour_CIELAB": {"L*": 82, "a*": -3, "b*": -4, "C*": 5}, "sunlight_absorbed_by_an_opaque_piece_percent": 37, "daylight_through_a_10_nm_film_percent": 16, "width_of_hyperbolic_range_eV": 0.0, "absorption_of_a_small_sphere_in_water_um2_per_um3": {"400 to 700 nm": 13, "700 to 1350 nm": 5.3}, "mean_interband_ε2_from_800_to_2500_nm": 25}, "structure": {"cell": {"a": 4.1, "c": 5.317}, "sites": [["Bi", "1a", 0, 0, 0], ["Pt", "1b", "1/3", "2/3", 0.2711], ["Te", "1c", "2/3", "1/3", 0.5129]], "relaxed_in": "r²SCAN+rVV10", "starting_structure": "a calculated one from the Alexandria database"}, "ground_state": {"method": "r²SCAN+rVV10", "program": "dft", "energy_above_hull_meV_per_atom": 12, "magnetic_order": "none"}, "notes_on_the_results": {"notes": ["The free electrons' plasma energy is 5.89 eV (6.4 across c and 4.7 along c). The plasmon is given for light polarised across c, where the crystal conducts best. That polarisation's ε₁ first rises through zero at 9.21 eV, but with an ε₂ of 2.4 that is too damped to count as a plasmon. With such a loss a zero counts only if its width is under a fifth of its energy, and this one's width is 2.60 eV. The lowest zero that is sharp, or has little loss, is the plasmon at 17.79 eV.", "Up to 8 eV, the mean ε₂ of the transitions between bands has local peaks of 37 at 0.5 eV and 27 at 2.2 eV. For light polarised across c, the ε₂ of the transitions between bands is already over 1 at 0.3 eV, the lowest energy that is looked at, so no onset is given. A clear window, in which it stays under 1 just above the plasmon, is looked for only where the plasmon lies under 5 eV.", "At 633 nm, by axis, ε is −2.0 + 25i across c and 8.0 + 22i along c. Depending on the polarisation, it reflects 59% across c and 51% along c, a contrast of 8 points.", "The absorption of a small sphere of it in water has no strong, clear peak between 0.5 and 5 eV, but rises to 74 μm² per μm³ by 5 eV. The sphere's plasmon needs ε₁ near −3.5 and a small ε₂.", "From 0.90 eV to 2.31 eV, ε₁ is negative for one polarisation and positive for another, and that is the widest of several such stretches. But to count as hyperbolic it has to be larger in size than ε₂ in both, and no such range is 0.05 eV wide. Within that stretch it comes nearest at 1.28 eV, where ε is −8.4 + 23i across c and 7.6 + 22i along c.", "The remaining notes are on the crystal's structure and ground state.", "The crystal lies 12 meV per atom above another structure of this formula, one from the Materials Project in space group P2_13."]}, "run_times": {"this_property": ["r²SCAN+rVV10 single point with independent-particle optics (3 atoms, 864 k-points, 53 bands, k·p interpolation between the k-points): 46 s on 4 vCPUs (AMD EPYC)."]}}